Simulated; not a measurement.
{"formula": "Y4InGa", "space_group": "P2_1/m", "property": "electric field gradients and quadrupole couplings", "method": {"name": "r²SCAN", "program": "dft", "known_error": "These runs use the DFT code's usual PAW data, as the ground state did."}, "notes": ["The gradients are for atoms at rest. Vzz is the tensor's principal value of largest size. A coupling is the size of eQVzz/h, for the isotope's tabulated quadrupole moment Q (Stone, IAEA, INDC(NDS)-0833, 2021). A site's number counts its element's sites in the structure's order.", "Spin–orbit coupling is left out, which can move the gradients at and beside In. In our tests it moved some heavy elements' by next to nothing, and Bi's in Bi₂Se₃ by over half.", "The gradients are those of the magnetic state, whose order, uneven filling of the orbitals or slight distortion can give a site a gradient or an asymmetry that the structure's symmetry forbids. Where it makes a site's atoms differ, the largest is given. An NQR line leaves out the hyperfine field of that order, which would split it.", "The remaining notes are on the crystal's structure and ground state.", "r²SCAN can give a metal moments that are too large, or that the real one lacks, and can choose the wrong order."], "caution": "Some of these results are doubtful; see the notes after them.", "structure": {"cell": {"a": 5.731, "b": 6.874, "c": 8.65, "beta": 99.13}, "sites": [["Y", "2e", 0.1455, 0.25, 0.0547], ["Y", "2e", 0.8044, 0.25, 0.6316], ["Y", "4f", 0.335, 0.5102, 0.7411], ["In", "2e", 0.2386, 0.25, 0.4206], ["Ga", "2e", 0.6412, 0.25, 0.9591]], "relaxed_in": "r²SCAN", "starting_structure": "a calculated one from the Alexandria database"}, "values": {"sites": {"Y1": {"Vzz_1e21_V_per_m2": -5.71, "asymmetry": 0.95}, "Y2": {"Vzz_1e21_V_per_m2": -4.09, "asymmetry": 0.15}, "Y3": {"Vzz_1e21_V_per_m2": -4.97, "asymmetry": 0.86}, "In": {"Vzz_1e21_V_per_m2": -7.35, "asymmetry": 0.57, "isotope": "115In", "quadrupole_coupling_size_MHz": 137, "highest_NQR_line_MHz": 22.3}, "Ga": {"Vzz_1e21_V_per_m2": 5.28, "asymmetry": 0.98, "isotope": "69Ga", "quadrupole_coupling_size_MHz": 21.8, "highest_NQR_line_MHz": 12.5}}}, "ground_state": {"method": "r²SCAN", "program": "dft", "energy_above_hull_meV_per_atom": 45, "magnetic_order": "ferromagnetic"}, "notes_on_the_results": {"notes": ["At Y1, Y2, Y3 and In, a coarser mesh of k-points may change the gradient by up to a quarter, or by 0.04 × 10²¹ V/m² where it is small.", "Where the asymmetry is near 1, Vzz's sign and axis say little."]}, "run_times": {"this_property": ["r²SCAN single point with electric field gradients (12 atoms, 588 k-points, spin-polarised): 2.6 min on 16 vCPUs (Intel Xeon).", "r²SCAN single point with electric field gradients on a coarser k-mesh as a check (12 atoms, 280 k-points, spin-polarised): 2.7 min on 16 vCPUs (Intel Xeon).", "Together these used 85 vCPU-minutes."]}}